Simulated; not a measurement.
{"formula": "La6PtO12", "space_group": "R-3", "property": "lattice thermal conductivity", "of": {"temperature_K": 300}, "method": {"name": "the phonons' Boltzmann equation with three-phonon, four-phonon and isotope scattering but none by spins, and wave-like tunnelling between branches, on forces from r²SCAN", "program": "The DFT code, phono3py 4.13 and FourPhonon 1.3, with our own scripts for the force constants", "known_error": "Our test against measurement left out runs that failed such a check."}, "notes": ["The crystal is taken as perfectly ordered, and any mixing of its elements on one kind of site, as in a solid solution, would usually lower the conductivity, and greatly if their masses differ widely.", "Wavevectors q are in the reciprocal axes of the conventional cell.", "The values leave out spin–orbit coupling.", "The remaining notes are on the crystal's structure and ground state.", "The ground state's two gaps alone don't show whether spin–orbit coupling has inverted the bands.", "The magnetic orders were compared without spin–orbit coupling, which is strong on Pt, and can change which is lowest.", "r²SCAN can choose the wrong magnetic order, or give one to a crystal that really has none."], "caution": "Some of these results are doubtful; see the notes after them.", "values": {"conductivity_W_per_m_K": null}, "structure": {"cell": {"a": 10.319, "c": 9.938}, "sites": [["La", "18f", 0.0478, 0.2557, 0.6488], ["Pt", "3a", 0, 0, 0], ["O", "18f", 0.0377, 0.2279, 0.405], ["O", "18f", 0.0432, 0.1802, 0.894]], "relaxed_in": "r²SCAN", "starting_structure": "a calculated one from the Alexandria database"}, "ground_state": {"method": "r²SCAN", "program": "dft", "energy_above_hull_meV_per_atom": 51, "magnetic_order": "ferromagnetic"}, "notes_on_the_results": {"notes": ["The conductivity isn't settled, since the fitted force constants miss the cubic forces by 31.3%, where the limit is 25%. That is a failure of the fit, which in a magnet or a metal can come of the electrons changing their state as the atoms move.", "The solution itself came to 2.69 W/(m K), as a mean over directions. That and the figures below may be far off, and count as no values. The force constants were fitted to the forces in 74 randomly displaced supercells, without the long-range forces of Born charges, for which the crystal's gap in r²SCAN is too narrow.", "By direction, the solution came to 2.60 W/(m K) in the plane of a and b, and 2.87 along c.", "The forces are those of the ferromagnetic state that was calculated, at 0 K. Its spins then have less symmetry than the crystal, so the fit averages the force constants over their domains, and misses the harmonic forces by 4.6%. Heat that the spins carry is left out, and so is their scattering of phonons. That scattering would lower the lattice's part, above all where the spins are disordered. In our test at 300 K, MnF₂, MnO and MnTe, and NiO and Fe₂O₃ with a U, came out at 0.7 to 1.4 times their measured conductivities, but Cr₂O₃ at 3.4 times.", "The heat capacity is 2.19 MJ/(m³ K). In displacements as large as classical thermal motion's, the cubic forces are 17% of the harmonic ones. The strongest bonds set that figure, which says little of a loosely held atom. Over all the modes, most of which carry little heat, the phonons' widths are on average 3.9% of their frequencies. Four-phonon collisions make 4% of the scattering of those that carry the heat.", "Half of the heat is carried by phonons below 51 cm⁻¹, and nine tenths below 142, in a spectrum that reaches 600. Half is carried by free paths of over 25 nm, in modes that hold 0.78% of the heat capacity. Half is carried by phonons that are faster than 2.5 km/s, and half by those that live longer than 9.2 ps. These medians follow whichever modes still carry the heat, so more scattering can raise them.", "By frequency, in steps of 50 cm⁻¹ from zero, the shares of the heat are 48, 35, 8, 1, 0, 1, 1 and 2%, with 3% above 400. By branch, counted from the lowest at each wavevector, the first 6 carry 26, 25, 23, 4, 1 and 1%, and the other 51 together 19%.", "These are the 8 modes with the largest shares of the heat on this mesh of 375 wavevectors, each with its number of equivalent wavevectors, its frequency, speed and lifetime, and their joint share: branch 3 at q = (1/5, 0, 0), ×6, 39 cm⁻¹, 5.0 km/s, 17 ps, 7.6%; branch 3 at q = (0, 1/5, 1/5), ×6, 51 cm⁻¹, 4.7 km/s, 12 ps, 4.2%; branch 3 at q = (0, 0, 1/5), ×2, 36 cm⁻¹, 5.2 km/s, 25 ps, 3.9%; branch 1 at q = (1/5, 0, 0), ×6, 19 cm⁻¹, 2.6 km/s, 30 ps, 3.6%; branch 2 at q = (1/5, 0, 0), ×6, 20 cm⁻¹, 2.7 km/s, 22 ps, 2.8%; branch 1 at q = (1/5, 0, 1/5), ×6, 26 cm⁻¹, 2.5 km/s, 27 ps, 2.7%; branch 3 at q = (1/5, 0, 1/5), ×6, 51 cm⁻¹, 4.6 km/s, 8.3 ps, 2.6%; branch 2 at q = (1/5, 0, 1/5), ×6, 29 cm⁻¹, 2.8 km/s, 18 ps, 2.2%. The modes nearest Γ also stand for the longer waves that the mesh misses, so their shares, and those of the lowest frequencies, depend on the mesh.", "It would be 4% higher without four-phonon scattering, the same with one isotope of each element, and the same by relaxation times. Tunnelling between modes gives 17% of it, or 0.46 W/(m K), which is left out of the shares of the heat above. Our own correction for the longest sound waves, which phono3py's mesh samples poorly, gives 13% of the conductivity. In grains of 100 nm, whose walls scatter every phonon, it is 2.11 W/(m K), or 78% as much. That includes 0.46 W/(m K) of tunnelling, which was calculated again with the walls' scattering added to the modes' widths. Of the heat in those grains, tunnelling aside, half is carried below 55 cm⁻¹ and nine tenths below 256, and the lowest three branches carry 67%. With tunnelling, the conductivity within such a grain is 2.08 W/(m K) along a, 2.08 along b and 2.17 along c. Tunnelling isn't calculated again for the mean values without four-phonon scattering and with one isotope of each element, but is held at 0.46 W/(m K).", "By the fitted force constants, the lowest optical mode at Γ is 69 cm⁻¹, with 89% of its kinetic energy on La and 11% on O; and the lowest mode of the waves that double the cell, at q = (1/2, 0, 1/2), is 59 cm⁻¹, moving the atoms mostly perpendicular to c, with 92% of its kinetic energy on La. A mode can be low because its atoms are heavy, so these shares needn't show which atom is held most loosely.", "A separate calculation of its harmonic spectrum, by frozen waves, found no imaginary mode at its own wavevectors.", "The remaining notes are on the crystal's structure and ground state.", "A distortion to a lower symmetry strains the crystal by up to 0.5% and shifts atoms by up to 0.06 Å, which is averaged out in the structure that is given.", "Without a U, the gap in r²SCAN of a compound with moments on an open d shell can be several times too narrow.", "By the formula's charges, its Pt has four 5d electrons, and in an octahedron spin–orbit coupling usually leaves such an ion with no moment (J = 0). So the real crystal may well have no moments on Pt, and no order of them. In our tests K₂OsBr₆ and Ba₂YIrO₆ kept their moments even with the coupling, though both are really non-magnetic (Warzanowski et al., doi:10.1103/PhysRevB.108.125120, 2023; and Hammerath et al., arXiv:1707.06027, 2017)."]}, "run_times": {"this_property": ["Drawing of randomly displaced supercells: 3 s on 4 vCPUs (AMD EPYC).", "r²SCAN single point, 78 runs (spin-polarised): from 62 s (57 atoms, 18 k-points) to 13 min (95 atoms, 36 k-points) on 16 vCPUs (AMD EPYC), summing to 3.7 h.", "phono3py and FourPhonon, phonon Boltzmann transport with three-phonon scattering and randomly sampled four-phonon processes, after a fit of force constants to given forces (19 atoms, 375 three-phonon q-points): 3.0 min on 16 vCPUs (AMD EPYC).", "Together these used 61 vCPU-hours."]}}